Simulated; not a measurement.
{"formula": "Sr3Au8Sn3", "space_group": "Pnnm", "property": "orbital make-up of the electronic states", "method": {"name": "r²SCAN, with Löwdin's projections of the states", "program": "our DFT code", "known_error": "In our tests on 61 crystals, our DFT code and VASP agreed within 0.05 eV on a centre and 1 point on a share nine times in ten, but another choice of orbitals often changes a share by 10 to 60% of itself, and typically moves a centre by 0.1 eV, or by 0.3 for an early metal's d and 0.7 for a metal's p."}, "notes": ["Our DFT code projects the states on free atoms' orbitals, made orthogonal by Löwdin's method, and our own script averages over energy, so counts and shares are approximate.", "A shell's centre is the mean energy of the middle 80% of its filled states, over all its element's atoms, and its marks are the means around their 10% and 90% points. Its count includes its share of the bonds, so a formally empty shell has one too.", "Energies are from the Fermi level, and states are counted down to −12 eV, or −17 for Sn 5s and Sn 5p. A shell may have gaps between its marks, so its centre is a mean and needn't be a level. Weight in a distant band can pull a mark far out, and the centre too.", "Densities of states are of both spins, and are converged to about 5%, except beside narrow peaks and in dips. Those at the Fermi level are averaged over about 0.1 eV, so beside a steep edge they take in its tail.", "The rest of the states lies in shells that aren't named, such as most elements' outer s, or in no orbital, as between the atoms. Most metals' empty p shells aren't projected on, so their neighbours' counts and shares take in part of that weight.", "The empty d shell of Sr is projected on for the shares, and not for the counts.", "The d shell of Sr is wide enough to take in part of the neighbours' states, so its weight at the Fermi level can be too high.", "These states are calculated without spin–orbit coupling, which would split Au 5d and Sn 5p."], "structure": {"cell": {"a": 9.699, "b": 14.358, "c": 4.69}, "sites": [["Sr", "2a", 0, 0, 0], ["Sr", "4g", 0.0054, 0.3038, 0], ["Au", "4g", 0.1961, 0.4972, 0], ["Au", "4g", 0.278, 0.1244, 0], ["Au", "4g", 0.2826, 0.8644, 0], ["Au", "4g", 0.3812, 0.3465, 0], ["Sn", "2d", 0, 0.5, 0.5], ["Sn", "4g", 0.3422, 0.6732, 0]], "relaxed_in": "r²SCAN", "starting_structure": "a measured one from the Crystallography Open Database"}, "values": {"filled_shells": {"Au 5d": {"electrons_per_atom": 9.8, "centre_eV": -4.59, "lower_mark_eV": -5.8, "upper_mark_eV": -3.2}, "Sn 5s": {"electrons_per_atom": 1.6, "centre_eV": -7.65, "lower_mark_eV": -9.4, "upper_mark_eV": -2.0}, "Sn 5p": {"electrons_per_atom": 3.3, "centre_eV": -3.07, "lower_mark_eV": -6.2, "upper_mark_eV": -0.4}}, "states_at_the_fermi_level_per_eV_per_atom": 0.3, "mean_states_per_eV_per_atom_in_ranges_from_the_fermi_level": {"−1.5 to 0 eV": 0.37, "−0.3 to 0 eV": 0.32, "0 to 0.3 eV": 0.31, "0 to 1.5 eV": 0.35}, "shares_at_the_fermi_level_percent": {"Sn 5p": 35, "Sr 4d": 22, "Au 5d": 14, "Sn 5s": 3, "the rest": 26}, "states_at_the_fermi_level_per_eV_per_atom_of_its_element": {"Sr 4d": 0.3, "Au 5d": 0.076, "Sn 5s": 0.039, "Sn 5p": 0.49}}, "ground_state": {"method": "r²SCAN", "program": "our DFT code", "energy_above_hull_meV_per_atom": 0, "magnetic_order": "none"}, "notes_on_the_results": {"notes": ["Within 1.5 eV of the Fermi level the density of states, per eV and atom and averaged over about 0.1 eV, is highest (0.46) at +1.45 eV. Within 1.5 eV of the Fermi level it is lowest (0.28) at the lower end of that range."]}, "run_times": {"this_property": ["Our DFT code, r²SCAN single point with density of states, 2 runs (28 atoms, 96 k-points, 490-point k-mesh for the density of states): 2.5 to 2.9 min each on 16 vCPUs (AMD EPYC).", "Of these, the runs added for the analysis of the shells (methods run: r²SCAN) used 40 vCPU-minutes.", "Of these, the runs added for the analysis of the Fermi level (methods run: r²SCAN) used 46 vCPU-minutes.", "A calculation may also rest on runs that weren't added for it."]}}